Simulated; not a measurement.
{"formula": "Cs2CO3", "space_group": "P2_1/c", "property": "relaxed structure and ground state", "method": {"name": "vdW-DF-cx", "program": "VASP 6.6.1", "in_general": "The crystal is relaxed with density functional theory in VASP, a plane-wave PAW code, using vdW-DF-cx, a nonlocal van der Waals functional, with spin. DFT starts from a learned potential's guess (PET-MAD or PET-OMat) where that lies near the starting structure, and from the starting structure too where the guess goes far. A few collinear magnetic orders are tried wherever a moment survives, and the relaxation keeps the starting symmetry unless such an order lowers it. All this is at 0 K, for perfectly ordered crystals, without zero-point energy, spin–orbit coupling or a Hubbard U. VASP gives the energies, forces and stresses, and our own optimiser moves the atoms and the cell, with the stress corrected for the finite cutoff."}, "values": {"volume_Å3_per_atom": 20.61, "density_g_per_cm3": 4.38, "formation_energy_eV_per_atom": -1.855, "band_gap_eV": 3.69, "least_direct_gap_eV": 3.72, "magnetic_order": "none"}, "structure": {"cell": {"a": 6.051, "b": 10.053, "c": 8.206, "beta": 97.78}, "sites": [["Cs", "4e", 0.2469, 0.1969, 0.4853], ["Cs", "4e", 0.2528, 0.5881, 0.3297], ["C", "4e", 0.2702, 0.5711, 0.7399], ["O", "4e", 0.142, 0.6051, 0.8479], ["O", "4e", 0.2441, 0.0445, 0.1668], ["O", "4e", 0.427, 0.6507, 0.7039]], "relaxed_in": "vdW-DF-cx", "starting_structure": "a calculated one from the Materials Project", "before_relaxation": {"space_group": "P2_1/c", "cell": {"a": 6.166, "b": 10.399, "c": 7.989, "beta": 97.02}, "sites": [["Cs", "4e", 0.2385, 0.2163, 0.4773], ["Cs", "4e", 0.2582, 0.5834, 0.3183], ["C", "4e", 0.2542, 0.5803, 0.7367], ["O", "4e", 0.0982, 0.6262, 0.8141], ["O", "4e", 0.2415, 0.0364, 0.1774], ["O", "4e", 0.4234, 0.6504, 0.7154]]}}, "notes_on_the_results": {"notes": ["Relaxed Cs₂CO₃: space group P2_1/c, 24 atoms in the primitive cell, 20.61 Å³ per atom, 4.38 g/cm³", "Neighbours: Cs1 has 8 O (6 at 3.00 to 3.27 and 2 at 3.88 to 3.90 Å), 2 C at 3.38 and 3.67 Å and 2 Cs at 3.86 Å [1 more C at 4.13 Å]. Cs2 has 9 O (8 at 3.04 to 3.26 and 1 at 3.92 Å), 4 C at 3.36 to 3.52 Å and 2 Cs at 3.86 Å [1 more O at 4.40 Å]. C has 3 O (1 at 1.30 and 2 at 1.31 Å) and 5 Cs at 3.36 to 3.52 Å. O1 has 1 C at 1.30 Å and 7 Cs (4 at 3.02 to 3.27 and 3 at 3.88 to 3.92 Å). O2 has 1 C at 1.31 Å and 5 Cs at 3.00 to 3.08 Å. O3 has 1 C at 1.31 Å and 5 Cs at 3.04 to 3.17 Å.", "DFT ends in this structure both from the starting structure and from a learned potential's guess.", "Formation energy: −1.855 eV per atom, from bcc Cs (space group Im-3m), graphite (space group P6_3/mmc) and O₂ molecules.", "Magnetism: no moments survive from a start with parallel spins.", "Band gap (vdW-DF-cx): 3.69 eV, indirect, from the zone-boundary point k = (0.5, 0, 0) to Γ. The least direct gap is 3.72 eV, at Γ. Here k is in the reciprocal axes of the conventional cell."]}, "run_times": {"this_calculation": ["The learned potential PET-MAD, first guess at the structure, which DFT may not use (24 atoms): 13 s on 4 vCPUs (Intel Xeon).", "VASP, vdW-DF-cx single point, 3 runs (24 atoms): from 81 s (12 k-points, spin-polarised, light settings) to 2.0 min (40 k-points) on 32 vCPUs (AMD EPYC), summing to 5.0 min.", "The learned potential PET-OMat, finite-difference Hessian to precondition DFT's relaxation, 3 runs (24 atoms): 9 to 17 s each on 4 vCPUs, summing to 40 s.", "VASP, vdW-DF-cx relaxation, unconverged (24 atoms, 12 k-points, 26 steps): 28 min on 32 vCPUs (AMD EPYC).", "VASP, vdW-DF-cx relaxation, 2 runs (24 atoms): 2.3 min (12 k-points, 3 steps) and 13 min (8 k-points, 16 steps) on 32 vCPUs.", "VASP, vdW-DF-cx single point with band energies (24 atoms, 24 k-points, bands at 97 k-points): 7.9 min on 32 vCPUs (AMD EPYC).", "Together these used 30 vCPU-hours."]}}